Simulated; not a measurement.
{"formula": "Mn3Ta2Se8", "space_group": "Pbam", "property": "electric field gradients and quadrupole couplings", "method": {"name": "r²SCAN", "program": "dft", "known_error": "In our tests on 74 crystals, none a known magnet or with a U, 83 quadrupole couplings lay typically 10% from the measured ones, but small ones can be far off, and in four salts with nearly degenerate d orbitals Fe's Mössbauer splittings were mostly 1.6 to 3 times too large."}, "notes": ["The gradients are for atoms at rest. Vzz is the tensor's principal value of largest size. A coupling is the size of eQVzz/h, for the isotope's tabulated quadrupole moment Q (Stone, IAEA, INDC(NDS)-0833, 2021). A site's number counts its element's sites in the structure's order.", "Spin–orbit coupling is left out, which can move the gradients at and beside Ta. In our tests it moved some heavy elements' by next to nothing, and Bi's in Bi₂Se₃ by over half.", "The gradients are those of the magnetic state, whose order, uneven filling of the orbitals or slight distortion can give a site a gradient or an asymmetry that the structure's symmetry forbids. Where it makes a site's atoms differ, the largest is given. An NQR line leaves out the hyperfine field of that order, which would split it.", "The remaining notes are on the crystal's structure and ground state.", "Without a U, r²SCAN can turn an insulating sulfide or selenide with moments into a metal, as r²SCAN did GaV₄S₈ in our tests, though most such metals had no gap in HSE06 either.", "r²SCAN can give a metal moments that are too large, or that the real one lacks, and can choose the wrong order."], "caution": "Some of these results are doubtful; see the notes after them.", "values": {"sites": {"Mn1": {"Vzz_1e21_V_per_m2": -3.88, "asymmetry": 0.65, "Vzz_axis": "at 24° to its shortest bond (to Se)", "isotope": "55Mn", "quadrupole_coupling_size_MHz": 30.9, "highest_NQR_line_MHz": 8.67}, "Mn2": {"Vzz_1e21_V_per_m2": 0.78, "asymmetry": 0.28, "Vzz_axis": "towards a neighbouring Se", "isotope": "55Mn", "quadrupole_coupling_size_MHz": 6.2, "highest_NQR_line_MHz": 1.83}, "Ta": {"Vzz_1e21_V_per_m2": -12.5, "asymmetry": 0.07, "isotope": "181Ta", "quadrupole_coupling_size_MHz": 957, "highest_NQR_line_MHz": 205}, "Se1": {"Vzz_1e21_V_per_m2": 5.12, "asymmetry": 0.51}, "Se2": {"Vzz_1e21_V_per_m2": 7.49, "asymmetry": 0.73}, "Se3": {"Vzz_1e21_V_per_m2": 4.85, "asymmetry": 0.3}, "Se4": {"Vzz_1e21_V_per_m2": 4.67, "asymmetry": 0.32}}}, "structure": {"cell": {"a": 11.19, "b": 15.518, "c": 3.484}, "sites": [["Mn", "2a", 0, 0, 0], ["Mn", "4g", 0.1487, 0.2746, 0], ["Ta", "4h", 0.1852, 0.8799, 0.5], ["Se", "4g", 0.0177, 0.8441, 0], ["Se", "4g", 0.2156, 1.0026, 0], ["Se", "4h", 0.0806, 0.3733, 0.5], ["Se", "4h", 0.2232, 0.714, 0.5]], "relaxed_in": "r²SCAN", "starting_structure": "a guess, made by putting other elements into another crystal's structure, and relaxing or resizing it with learned potentials"}, "ground_state": {"method": "r²SCAN", "program": "dft", "energy_above_hull_meV_per_atom": 63, "magnetic_order": "ferrimagnetic"}, "notes_on_the_results": {"notes": ["By Löwdin's projections, Mn1's d orbitals hold 5.57 electrons, and dxy + dx²−y² − (dxz + dyz)/2 − dz² is +0.01, with z along the axis of Vzz; Mn2's d orbitals hold 5.51 electrons, and dxy + dx²−y² − (dxz + dyz)/2 − dz² is −0.17, with z along the axis of Vzz. These counts move charge from anions to cations, so they compare only between sites with like neighbours, and to about 0.03 electron. A positive imbalance makes Vzz more positive, but uneven p orbitals, which aren't counted, often outweigh it.", "At Ta, Se1, Se2, Se3 and Se4, a coarser mesh of k-points may change the gradient by up to a quarter, or by 0.04 × 10²¹ V/m² where it is small."]}, "run_times": {"this_property": ["r²SCAN single point with electric field gradients, 2 runs (26 atoms, spin-polarised): 1.8 min (96 k-points) and 3.0 min (192 k-points) on 16 vCPUs (AMD EPYC).", "r²SCAN single point (26 atoms, 168 k-points, spin-polarised): 3.4 min on 16 vCPUs (AMD EPYC).", "Together these used 2.2 vCPU-hours."]}}